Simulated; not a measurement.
{"formula": "Cs3Cu8Se6", "space_group": "C2/m", "property": "optical response and colour of a metal", "method": {"name": "r²SCAN", "program": "dft", "known_error": "In our tests on 21 metals, its reflectance near 633 nm missed the measured one by 4 percentage points in the median, but by 19 to 28 in copper, TiN and AuAl₂, and in an earlier test by 38 in VN."}, "notes": ["The spectrum is that of independent particles, without local fields or spin–orbit coupling. The free electrons' damping isn't calculated, but taken as 0.1 eV. The transitions between bands are smeared by 0.1 eV, and their lifetimes, which would smooth peaks and dips, are left out.", "A reflectance is a flat surface's at normal incidence, and the colour is that of its mirror reflection in daylight. They and ε are means over polarisations. The film is free-standing and has that mean ε, and the sunlight is AM1.5G. The sphere is far smaller than the wavelength, and a value for a range is a mean over photon energy.", "r²SCAN puts the filled d bands of Cu too high, so any transitions from them begin too low, in a true metal by some tenths of an eV.", "The lowest plasmon is taken as the first energy at which ε₁ rises through zero with an ε₂ under 2, or under 5 if that zero is sharp. The strongest peak of energy loss can lie far higher. Over 8 eV ε₁ often grazes zero, so the plasmon can be many eV wide, and another zero could have counted. Its energy hasn't been tested against measurement."], "values": {"unscreened_plasma_energy_of_free_electrons_eV": 1.44, "least_unscreened_plasma_energy_over_polarisations_eV": 0.4, "polarisation_of_plasmon_and_onset": "in the direction in which the crystal conducts best", "lowest_plasmon_eV": 10.8, "interband_onset_eV": null, "reflectance_percent": {"450 nm": 24, "550 nm": 26, "633 nm": 24, "650 nm": 24}, "permittivity_at_633_nm": {"ε1": 8.1, "ε2": 2.5}, "interband_ε2": {"0.5 eV": 2.6, "0.75 eV": 1.4, "1 eV": 0.99, "1.25 eV": 0.63, "1.5 eV": 1.4, "2 eV": 2.6, "3 eV": 4.3, "5 eV": 5.7}, "colour_CIELAB": {"L*": 58, "a*": -3, "b*": 2, "C*": 3}, "sunlight_absorbed_by_an_opaque_piece_percent": 76, "daylight_through_a_10_nm_film_percent": 63, "width_of_hyperbolic_range_eV": 0.35, "absorption_of_a_small_sphere_in_water_um2_per_um3": {"400 to 700 nm": 6.9, "700 to 1350 nm": 2.2}, "mean_interband_ε2_from_800_to_2500_nm": 1.2}, "structure": {"cell": {"a": 19.136, "b": 4.021, "c": 10.502, "beta": 108.73}, "sites": [["Cs", "2a", 0, 0, 0], ["Cs", "4i", 0.192, 0, 0.3081], ["Cu", "4i", 0.0178, 0, 0.6341], ["Cu", "4i", 0.197, 0, 0.9114], ["Cu", "4i", 0.3962, 0, 0.2172], ["Cu", "4i", 0.425, 0, 0.4633], ["Se", "4i", 0.1487, 0, 0.6548], ["Se", "4i", 0.3352, 0, 0.9827], ["Se", "4i", 0.4664, 0, 0.7009]], "relaxed_in": "r²SCAN", "starting_structure": "a measured one from the Crystallography Open Database"}, "ground_state": {"method": "r²SCAN", "program": "dft", "energy_above_hull_meV_per_atom": 17, "magnetic_order": "none"}, "notes_on_the_results": {"notes": ["The free electrons' plasma energy is 1.44 eV (2.1 along b, 1.3 at 52° from c and 0.4 at 34° from a). The plasmon is given for light polarised in the direction in which the crystal conducts best. That polarisation's ε₁ first rises through zero at 0.91 eV, but with an ε₂ of 2.9 that is too damped to count as a plasmon. With such a loss a zero counts only if its width is under a fifth of its energy, and this one's width is more than that energy. The lowest zero that is sharp, or has little loss, is the plasmon at 10.80 eV.", "Up to 8 eV, the mean ε₂ of the transitions between bands has local peaks of 6.6 at 3.8 eV and 7.4 at 6.9 eV. For light polarised in the direction in which the crystal conducts best, the ε₂ of the transitions between bands is already over 1 at 0.3 eV, the lowest energy that is looked at, so no onset is given. But it falls under 1 higher up. Counting only energies below 5 eV, it stays there longest from 1.03 eV, and that stretch ends at 1.67 eV. A clear window, in which it stays under 1 just above the plasmon, is looked for only where the plasmon lies under 5 eV.", "At 633 nm, depending on the polarisation, the reflectance runs from 23 to 26%, a contrast of 4 points by the unrounded values.", "Between 0.5 and 5 eV, a small sphere of it in water absorbs with its most prominent peak at 0.61 eV, where its cross-section for each volume is 10 μm² per μm³ and ε is −1.6 + 2.5i for the polarisation that absorbs most. By 5 eV that cross-section has risen further, to 30. The sphere's plasmon needs ε₁ near −3.5 and a small ε₂.", "From 0.3 eV, the lowest energy that is looked at, to 0.65 eV the crystal is hyperbolic: ε₁ is negative for one polarisation and positive for another, and in both larger in size than ε₂. The loss matters least at 0.48 eV, where ε is −15 + 6.0i along b and 5.7 + 1.4i at 35° from a. Its upper end is set by the negative ε₁, and just beyond it ε is −3.5 + 3.7i along b."]}, "run_times": {"this_property": ["r²SCAN single point with independent-particle optics (17 atoms, 180 k-points, 246 bands, k·p interpolation between the k-points): 1.8 min on 16 vCPUs (AMD EPYC)."]}}